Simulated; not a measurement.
{"formula": "Sr6N3H2Br", "space_group": "P-3m1", "property": "relaxed structure and formation energy", "method": {"name": "r²SCAN", "program": "dft", "known_error": "On compounds other than oxides and halides in our tests, it missed measured formation enthalpies by 0.06 eV per atom and volumes by 1.6% on average. Its competing phases and elements may have used any of our builds. Put on one zero, their energies agreed within 0.13 meV per atom in nine of ten, but about one magnetic run in fifty ended in another state."}, "notes": ["A learned potential took the relaxation's first steps, and DFT finished it. No distortion of lower symmetry was looked for, except any that an order of spins or orbitals brings, so the crystal may be unstable against one.", "The hull is built from a list of measured and predicted phases of these elements, in the same method. Most of those were relaxed by a learned potential and then loosely by DFT, which in a few left the potential's cell as it was.", "A label such as Sr1 counts that element's sites, in the structure's order.", "Our list of phases has no other structure of this formula, so none was compared.", "The gap in r²SCAN is typically 20 to 30% too narrow, by our tests."], "structure": {"cell": {"a": 3.852, "c": 19.945}, "sites": [["Sr", "2c", 0, 0, 0.2465], ["Sr", "2d", "1/3", "2/3", 0.0676], ["Sr", "2d", "1/3", "2/3", 0.6183], ["N", "1a", 0, 0, 0], ["N", "2d", "1/3", "2/3", 0.3142], ["H", "2d", "1/3", "2/3", 0.8429], ["Br", "1b", 0, 0, 0.5]], "relaxed_in": "r²SCAN", "before_relaxation": {"source": "a calculated one, made by putting other elements into a structure from the Materials Project or the Crystallography Open Database and relaxing it with the learned potential PET-OMat", "space_group": "P-3m1", "cell": {"a": 3.876, "c": 20.067}, "sites": [["Sr", "2c", 0, 0, 0.2461], ["Sr", "2d", "1/3", "2/3", 0.0677], ["Sr", "2d", "1/3", "2/3", 0.6187], ["N", "1a", 0, 0, 0], ["N", "2d", "1/3", "2/3", 0.314], ["H", "2d", "1/3", "2/3", 0.8429], ["Br", "1b", 0, 0, 0.5]]}}, "values": {"formation_energy_eV_per_atom": -1.013, "energy_above_hull_meV_per_atom": 4, "cohesive_energy_eV_per_atom": 3.61, "band_gap_eV": 2.21, "gap_is_direct": true, "least_direct_gap_eV": 2.21, "density_g_per_cm3": 4.21, "volume_Å3_per_atom": 21.36, "magnetic_order": "none", "dimensions_of_bonding": 3, "is_polar": false, "nearest_neighbours_Å": {"Sr–N": 2.6, "Sr–H": 2.85, "Sr–Br": 3.24}, "neighbours": {"Sr1 and Sr2": "3 N at 2.60 Å and 3 H at 2.85 Å [SrN₃H₃ octahedron, uneven bonds, angles 85 to 96°]", "Sr3": "3 N at 2.60 Å and 3 Br at 3.24 Å [SrN₃Br₃ octahedron, angles 73 to 96°]", "N1 and N2": "6 Sr at 2.60 Å", "H": "6 Sr at 2.85 Å", "Br": "6 Sr at 3.24 Å"}, "shortest_distances_of_other_pairs_Å": {"Sr–Sr": 3.5}, "lowest_mixture_of_other_formulas": [{"formula": "Sr2NH", "space_group": "R-3m", "share_of_atoms": 0.667, "formation_energy_eV_per_atom": -0.766, "structure_is_from": "the Materials Project"}, {"formula": "Sr2NBr", "space_group": "R-3m", "share_of_atoms": 0.333, "formation_energy_eV_per_atom": -1.519, "structure_is_from": "the Materials Project"}], "energy_above_that_mixture_meV_per_atom": 4}, "notes_on_the_results": {"notes": ["Through their 3 N and 3 H, Sr1 and Sr2 each share edges with 12 Sr, and corners with 6 Sr (Sr–N/H–Sr 180°). Through its 3 N and 3 Br, Sr3 shares edges with 12 Sr, and corners with 6 Sr (Sr–N/Br–Sr 180°).", "The formation energy is relative to fcc Sr (ferromagnetic in r²SCAN, unlike the real metal; the moments lower that metal by about 8 meV per Sr atom), N₂ molecules, H₂ molecules and solid Br₂.", "No moments survive from a start with parallel spins.", "The band gap is direct, at M."]}, "run_times": {"relaxation_and_ground_state": ["r²SCAN single point (12 atoms, 36 k-points, spin-polarised): 16 s on 4 vCPUs (Intel Xeon).", "r²SCAN relaxation (12 atoms, 36 k-points, 5 steps): 31 s on 4 vCPUs (Intel Xeon).", "r²SCAN relaxation (12 atoms, 200 k-points, 2 steps): 5 s on 16 vCPUs (Intel Xeon).", "r²SCAN single point with band energies, 2 runs (12 atoms, 36 k-points): 7 s (bands at 6 k-points) and 28 s (bands at 55 k-points) on 4 vCPUs (Intel Xeon).", "Together these used 6.8 vCPU-minutes."]}}